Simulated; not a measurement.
{"material": "amorphous SiO₂/largely crystalline HfO₂ with an oxide layer of 50% Tl and 50% Y", "family": "dipole layers between amorphous silica and largely crystalline hafnia", "design": {"dopant": "Y", "codopant": "Tl", "share": 50}, "added_cations_1e14_per_cm2": {"Tl": 3.63, "Y": 3.63}, "method": "Learned potentials made this structure. NEP89 quenched the two films, and PET-MAD relaxed them, and then, with every mass set to 25 u, melted the middle of the stack at 5000 K, held it at 3200 K for 4.5 ps, cooled it to 1400 K in 9 ps and then to 100 K, and relaxed it. r²SCAN at 500 eV (PAW, Γ point, dipole correction) then relaxed it for up to 12 steps, towards 0.12 eV/Å. Atoms tagged 0 stayed where the potentials put them, and those tagged 2 moved as one body. The undoped stacks' and crystalline oxides' values were calculated beforehand in the DFT code, with the same PAW files. A threshold shift is the vacuum step of a blank, which is the same stack with a layer of HfO₂, less this stack's.", "check_against_measurements": "This method missed its check: for six elements, differences between mean shifts were 0.32 V off, where 0.25 was allowed and predicting no change gives 0.44. That supports a large change's direction, and not its size. The other quantities are unchecked. No measured shift was compared for Tl. Measured with Y alone, in other stacks: −0.14 V for 0.1 nm of its oxide, and −0.22 V for 0.7 nm (Zheng et al., IEEE Transactions on Electron Devices, 2022).", "limits": "There is no silicon channel, gate metal or fixed charge, and the layer was put at the interface by hand. The potentials have no explicit long-range electrostatics. PET-MAD's energies favour large dipoles more than r²SCAN's do, so it probably exaggerates differences between layers. The slab's free faces can set its gap. The melt's height is fixed by an assumed volume for each oxide, which the added thickness mostly repeats.", "note": "This is one small glass. Its step scatters from glass to glass by 0.6 to 1.2 V, depending on the layer, so only the mean of many is a prediction. A state's shares are as the DFT code divides it among the atoms, and another division would give other shares.", "zero_of_the_shifts": "The blank only adds HfO₂ to HfO₂, which should shift nothing, yet its vacuum step lies 0.26 ± 0.05 V from that of the stack with no layer, for an unknown cause. So the zero of these shifts is unsure by about that much, and those from the blank were mostly more negative than the measured ones.", "threshold_shift_of_all_cells_V": {"mean": -0.823, "standard_error": 0.08, "cells": 124, "mean_from_the_stack_with_no_layer": -0.56}, "r2SCAN": {"vacuum_step_hafnia_less_silica_eV": 0.18, "slab_gap_eV": 3.773, "highest_filled_state_shares": {"O": 0.87, "Si": 0.01, "Hf": 0.03, "Y": 0.01, "Tl": 0.08}, "lowest_empty_state_shares": {"O": 0.39, "Si": 0.03, "Hf": 0.01, "Y": 0.13, "Tl": 0.45}, "threshold_shift_V": -1.705, "largest_force_left_eV_per_angstrom": 0.73, "dopants": {"Tl": {"effective_coordination_number": 4.1, "oxygen_bond_angstrom": 2.703, "share_of_its_oxygens_on_Si": 0.78, "share_of_its_oxygens_on_Hf": 0.22}, "Y": {"effective_coordination_number": 6.02, "oxygen_bond_angstrom": 2.282, "share_of_its_oxygens_on_Si": 0.32, "share_of_its_oxygens_on_Hf": 0.68}}, "Si_O_Si_bridges": 44, "oxygens_on_one_Si": 8, "O_O_bonds": 0}, "structure_from_the_learned_potentials": {"cell_angstrom": [10.5, 10.5, 29.0], "elements": "O Si Si O O O Si O O O O Si O Si Si O Si Si O O O Si Si O O O O O O O O O Si O O O Si Si O O O Si O O O O Si O Si O Si O O O O Si O O Si Si O O Si Si O O Si O Si O O O Hf O O Hf O O Hf O O O Hf Hf Hf O O Hf O O Hf O O Hf O O O Hf O O O O O O Hf Hf O O O O O O O O O O O Hf Hf O O O O O O Hf Hf O O Hf O O Hf Hf Hf O O O O Hf O Hf Hf Hf Y Y O Tl O O Y Tl O Y O O Tl O O Tl", "tags": "1101111001111010111110111011011110010100000000110000011001111100100100001221221122211221221112221111111221112112122212211121221222112222211112211111111111111111", "positions_angstrom": [[1.319, 2.458, 9.648], [1.624, 8.018, 9.384], [0.545, 3.571, 8.779], [2.198, 3.666, 11.83], [10.457, 4.656, 9.868], [8.111, 2.311, 11.635], [2.141, 4.808, 13.038], [4.433, 6.752, 5.192], [5.133, 9.379, 5.688], [0.413, 6.116, 16.339], [4.872, 5.512, 9.429], [9.917, 6.052, 10.458], [8.919, 0.649, 13.506], [8.955, 9.348, 6.828], [7.75, 7.811, 14.814], [5.259, 4.156, 5.248], [9.541, 5.58, 13.344], [8.954, 0.281, 15.178], [10.445, 0.319, 15.719], [3.538, 9.135, 12.594], [9.028, 6.924, 14.173], [8.358, 6.497, 8.082], [3.272, 9.956, 11.253], [4.607, 9.926, 10.282], [3.085, 6.086, 12.769], [4.256, 7.725, 7.629], [8.677, 6.634, 9.607], [0.429, 7.325, 10.296], [6.817, 6.023, 8.006], [5.866, 1.662, 10.184], [7.936, 1.32, 15.942], [8.342, 9.252, 15.215], [5.732, 0.196, 9.446], [9.848, 2.943, 7.805], [9.446, 10.3, 8.042], [6.532, 7.978, 13.776], [4.066, 5.213, 5.626], [1.661, 2.254, 11.265], [5.896, 3.523, 7.658], [5.955, 1.586, 5.733], [10.474, 4.151, 5.515], [6.244, 3.152, 6.112], [1.408, 8.662, 7.866], [2.59, 8.597, 5.625], [10.284, 9.016, 5.903], [8.441, 7.936, 7.402], [7.267, 2.497, 10.255], [9.352, 0.116, 10.831], [6.064, 0.06, 6.346], [7.864, 3.404, 5.926], [1.165, 8.214, 6.332], [2.559, 4.74, 5.178], [1.379, 4.453, 7.682], [8.165, 1.753, 9.134], [0.271, 1.91, 12.048], [1.242, 4.994, 6.13], [0.971, 6.608, 6.161], [2.577, 6.71, 9.263], [9.307, 1.234, 12.072], [8.616, 0.216, 9.38], [7.186, 9.906, 9.569], [7.01, 4.062, 9.925], [9.262, 3.897, 6.59], [3.867, 6.323, 8.419], [2.131, 9.207, 10.325], [5.434, 0.229, 7.846], [4.122, 8.143, 6.031], [2.698, 0.999, 11.416], [6.134, 4.733, 8.72], [9.126, 5.378, 7.232], [7.634, 10.082, 6.189], [3.843, 5.244, 7.225], [7.544, 2.24, 17.771], [5.602, 7.674, 22.005], [5.601, 10.397, 21.812], [0.358, 2.262, 18.578], [9.102, 7.673, 22.004], [7.354, 5.187, 23.766], [3.774, 2.376, 18.33], [3.967, 6.744, 16.144], [9.104, 10.396, 21.812], [0.351, 2.746, 23.816], [9.102, 3.894, 23.393], [9.054, 4.832, 19.686], [5.586, 5.257, 16.265], [3.851, 5.188, 23.766], [9.1, 2.423, 22.004], [3.893, 7.637, 18.42], [3.851, 7.996, 23.818], [7.351, 2.746, 23.822], [9.07, 10.102, 19.683], [0.433, 1.054, 20.186], [0.34, 6.208, 20.096], [9.103, 9.143, 23.395], [0.352, 7.995, 23.818], [0.353, 10.438, 23.769], [8.938, 8.772, 18.088], [2.038, 4.927, 19.74], [7.32, 6.913, 16.158], [1.912, 3.596, 18.046], [7.315, 6.273, 20.192], [7.293, 8.998, 19.99], [2.306, 6.239, 18.283], [0.351, 5.188, 23.766], [2.102, 3.893, 23.393], [7.328, 7.64, 18.473], [3.921, 6.334, 20.174], [3.876, 1.088, 20.076], [7.352, 10.436, 23.769], [2.332, 4.1, 14.443], [5.609, 1.412, 18.084], [9.104, 5.147, 21.809], [5.643, 6.185, 18.191], [2.103, 10.396, 21.812], [5.602, 5.148, 21.81], [5.602, 2.422, 22.006], [7.327, 1.01, 20.106], [5.602, 3.894, 23.393], [7.351, 6.558, 22.293], [9.052, 5.865, 11.811], [7.226, 3.754, 19.389], [3.931, 3.781, 19.743], [2.102, 2.422, 22.004], [9.179, 1.081, 18.294], [3.852, 2.746, 23.819], [3.852, 1.307, 22.294], [5.632, 4.957, 19.796], [7.352, 7.995, 23.82], [2.101, 5.147, 21.81], [2.102, 9.143, 23.394], [7.072, 3.894, 16.576], [2.116, 1.09, 18.124], [0.351, 6.558, 22.292], [5.603, 9.144, 23.395], [0.35, 1.307, 22.293], [2.101, 7.674, 22.002], [3.852, 10.437, 23.77], [9.379, 3.564, 17.865], [0.296, 3.7, 20.007], [2.127, 10.111, 19.638], [3.884, 9.05, 19.914], [7.351, 1.308, 22.295], [3.851, 6.558, 22.292], [5.646, 10.308, 19.637], [2.309, 5.073, 16.334], [9.004, 5.133, 16.25], [4.302, 3.832, 16.924], [6.649, 2.882, 14.05], [8.987, 4.334, 14.146], [5.535, 5.388, 14.354], [0.346, 7.52, 18.163], [6.588, 7.488, 11.318], [8.879, 6.172, 18.234], [4.437, 7.233, 13.974], [0.385, 9.087, 19.805], [2.281, 8.825, 17.943], [1.02, 8.336, 13.074], [0.641, 5.571, 13.053], [5.623, 8.818, 18.071], [2.208, 10.475, 15.704]]}, "structure_after_r2SCAN": {"cell_angstrom": [10.5, 10.5, 29.0], "elements": "O Si Si O O O Si O O O O Si O Si Si O Si Si O O O Si Si O O O O O O O O O Si O O O Si Si O O O Si O O O O Si O Si O Si O O O O Si O O Si Si O O Si Si O O Si O Si O O O Hf O O Hf O O Hf O O O Hf Hf Hf O O Hf O O Hf O O Hf O O O Hf O O O O O O Hf Hf O O O O O O O O O O O Hf Hf O O O O O O Hf Hf O O Hf O O Hf Hf Hf O O O O Hf O Hf Hf Hf Y Y O Tl O O Y Tl O Y O O Tl O O Tl", "tags": "1101111001111010111110111011011110010100000000110000011001111100100100001221221122211221221112221111111221112112122212211121221222112222211112211111111111111111", "positions_angstrom": [[1.422, 2.548, 9.684], [1.64, 8.031, 9.388], [0.545, 3.571, 8.779], [2.328, 3.553, 12.064], [10.443, 4.654, 9.842], [8.159, 2.358, 11.578], [2.014, 4.597, 13.324], [4.433, 6.752, 5.192], [5.133, 9.379, 5.688], [0.932, 6.461, 16.084], [4.87, 5.506, 9.423], [9.95, 6.071, 10.417], [8.951, 0.701, 13.411], [8.955, 9.348, 6.828], [8.069, 7.96, 14.7], [5.259, 4.156, 5.248], [9.658, 5.682, 13.232], [9.254, 0.404, 15.048], [10.829, 0.386, 15.276], [3.696, 9.061, 12.555], [9.333, 7.141, 13.948], [8.358, 6.497, 8.082], [3.311, 9.904, 11.26], [4.616, 9.919, 10.254], [3.163, 5.702, 13.694], [4.256, 7.725, 7.629], [8.691, 6.652, 9.59], [0.429, 7.341, 10.238], [6.817, 6.023, 8.006], [5.871, 1.663, 10.188], [8.357, 1.454, 15.902], [8.691, 9.362, 15.19], [5.738, 0.197, 9.445], [9.848, 2.943, 7.805], [9.446, 10.3, 8.042], [6.802, 8.183, 13.744], [4.066, 5.213, 5.626], [1.746, 2.246, 11.295], [5.896, 3.523, 7.658], [5.955, 1.586, 5.733], [10.474, 4.151, 5.515], [6.244, 3.152, 6.112], [1.408, 8.662, 7.866], [2.59, 8.597, 5.625], [10.284, 9.016, 5.903], [8.441, 7.936, 7.402], [7.265, 2.509, 10.235], [9.396, 0.177, 10.762], [6.064, 0.06, 6.346], [7.864, 3.404, 5.926], [1.165, 8.214, 6.332], [2.559, 4.74, 5.178], [1.379, 4.453, 7.682], [8.118, 1.761, 9.08], [0.314, 1.954, 12.004], [1.242, 4.994, 6.13], [0.971, 6.608, 6.161], [2.587, 6.709, 9.269], [9.353, 1.284, 11.995], [8.604, 0.24, 9.351], [7.193, 9.91, 9.562], [7.01, 4.074, 9.918], [9.262, 3.897, 6.59], [3.867, 6.323, 8.419], [2.168, 9.208, 10.317], [5.434, 0.229, 7.846], [4.122, 8.143, 6.031], [2.736, 0.958, 11.447], [6.134, 4.733, 8.72], [9.126, 5.378, 7.232], [7.634, 10.082, 6.189], [3.843, 5.244, 7.225], [8.109, 2.398, 17.774], [6.196, 7.903, 21.819], [6.195, 10.626, 21.626], [0.957, 2.482, 18.449], [9.696, 7.902, 21.818], [7.948, 5.417, 23.58], [4.329, 2.572, 18.098], [4.519, 6.957, 16.031], [9.698, 10.626, 21.626], [0.945, 2.976, 23.63], [9.696, 4.124, 23.207], [9.661, 5.052, 19.536], [6.146, 5.439, 16.09], [4.445, 5.417, 23.581], [9.694, 2.652, 21.818], [4.456, 7.83, 18.24], [4.445, 8.225, 23.633], [7.946, 2.975, 23.636], [9.671, 10.301, 19.496], [1.034, 1.266, 20.018], [0.941, 6.426, 19.908], [9.697, 9.373, 23.209], [0.947, 8.225, 23.632], [0.947, 10.668, 23.583], [9.515, 8.963, 17.925], [2.644, 5.143, 19.55], [7.792, 7.017, 16.027], [2.475, 3.823, 17.873], [7.902, 6.509, 20.009], [7.865, 9.236, 19.808], [2.871, 6.404, 18.044], [0.945, 5.418, 23.581], [2.697, 4.123, 23.207], [7.902, 7.843, 18.317], [4.471, 6.542, 19.982], [4.435, 1.312, 19.879], [7.946, 10.666, 23.583], [1.782, 3.819, 14.703], [6.146, 1.608, 17.907], [9.698, 5.377, 21.623], [6.202, 6.357, 18.019], [2.697, 10.626, 21.626], [6.197, 5.377, 21.625], [6.197, 2.652, 21.82], [7.925, 1.265, 19.813], [6.197, 4.124, 23.208], [7.946, 6.788, 22.107], [9.064, 5.883, 11.746], [7.835, 3.965, 19.304], [4.548, 4.0, 19.476], [2.697, 2.651, 21.818], [9.827, 1.263, 18.09], [4.446, 2.976, 23.634], [4.446, 1.537, 22.109], [6.231, 5.162, 19.634], [7.947, 8.225, 23.635], [2.695, 5.377, 21.624], [2.696, 9.373, 23.208], [7.572, 4.077, 16.564], [2.675, 1.307, 17.913], [0.945, 6.787, 22.106], [6.197, 9.373, 23.209], [0.945, 1.537, 22.108], [2.696, 7.903, 21.816], [4.446, 10.667, 23.584], [9.95, 3.755, 17.758], [0.902, 3.922, 19.869], [2.72, 10.328, 19.438], [4.483, 9.268, 19.735], [7.945, 1.537, 22.109], [4.446, 6.788, 22.107], [6.197, 10.497, 19.436], [2.826, 5.283, 16.086], [9.586, 5.236, 16.152], [4.776, 3.999, 16.597], [6.908, 2.885, 14.166], [9.105, 4.51, 14.113], [5.985, 5.595, 14.175], [0.933, 7.743, 18.024], [6.758, 7.514, 11.313], [9.467, 6.366, 18.059], [4.691, 7.338, 13.89], [0.97, 9.304, 19.642], [2.856, 9.002, 17.81], [1.11, 8.472, 14.315], [0.732, 5.519, 12.857], [6.203, 9.006, 17.891], [2.488, 11.681, 15.067]]}, "run_times": ["melt and quench of 2 cells with the learned potential PET-MAD, 64 runs (160 atoms): 2,143 to 5,660 s each on 4 vCPUs (AMD EPYC, Intel Xeon).", "r²SCAN relaxation, 124 runs (160 atoms): 97 to 1,588 s each on 16 vCPUs (AMD EPYC, Intel Xeon).", "HSE06 single point, 4 runs (160 atoms): 531 to 1,010 s each on 16 vCPUs (AMD EPYC, Intel Xeon)."]}